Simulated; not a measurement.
{"material": "rock-salt MgO with 4 Be for Mg in 16 formula units, with its cations in a quasi-random order, as a (111) film at −1% biaxial strain", "wanted": "its permittivity, soft modes and gap, as a capacitor's dielectric", "series": ["rock-salt MgO with n times 1 Be for Mg, with its cations in a quasi-random order, as a (111) film at −1% biaxial strain: the share changes", "rock-salt MgO with 4 Be for Mg in 16 formula units, with its cations in a quasi-random order, as a (hkl) film at −1% biaxial strain: the film's plane changes", "rock-salt MgO with 4 Be for Mg in 16 formula units, with its cations in a quasi-random order, as a (111) film under biaxial strain: the strain changes"], "method": "Plane-wave PAW DFT in VASP 6.6.1 (a patched build, r10), at 0 K and without spin, in a neutral periodic cell, Mg₁₂Be₄O₁₆. It has a cutoff of 600 eV, mostly the GW potentials, a correction for Pulay stress, and 16 k-points, moved a quarter of a step off Γ. Its cations' order is the one in that cell whose pair correlations are nearest to a random alloy's. The learned potential PET-MAD searched for distortions from 33 shaken starts, and PBEsol relaxed its lowest 3 minima and went on from the lowest. As each Be can leave its site in many ways, the stress-free cell at first had three searches, of which a later one replaced the first only if PBEsol put it 3 meV per formula unit lower. As the cell repeats, its added Be atoms form endless rows of sites under 4 Å apart. Each functional relaxed the atoms and the lattice itself, and went on downhill wherever a vibration at Γ was unstable, alone or with a strain, whose stiffness was taken from the learned potential. So only distortions with this cell's period were tried. PBEsol then relaxed the cell again from the lowest minimum of at least eight more searches, each four times as long as the first and from another seed. None ended in another form of this phase that was clearly lower. Lower forms may remain. The film is a bulk cell with no surfaces, which can stretch and shear out of its plane. Its strain is counted from the stress-free cell's lattice in the same functional, with the shear that its dopants' order gives it, and is positive in tension. Force constants are by central differences: along all 93 directions in PBEsol, and along the soft and polar ones (11 in r²SCAN+rVV10 and 13 in the LDA) in the others, with PBEsol's between the rest. Optical permittivities and Born charges are by perturbation theory, which VASP doesn't have for meta-GGAs. So each permittivity that is labelled r²SCAN+rVV10 has that functional's structure and forces, but PBEsol's optical part and Born charges on that structure. For fields of 1 MV/cm, the atoms are relaxed at fixed strain under the field's forces on their zero-field Born charges, with the symmetry that the field leaves. Gaps are on a finer mesh through Γ. A hybrid's is for the r²SCAN+rVV10 structure, as PBEsol's gap there plus the hybrid's change from it on a coarse mesh. The dielectric-dependent hybrid is PBE0 with its share of exact exchange set to 1 over PBEsol's mean optical permittivity there.", "definitions": "Permittivities are relative and at fixed strain, for one domain with classical ions at 0 K, and have no part from moving walls, hopping defects or carriers. a, b and c are the conventional axes of the ideal rock-salt structure, as this cell deforms them. Where it shears them, values along a, b and c are along the three perpendicular directions that lie nearest to them. A mean is a third of the trace. A numerical range is for every force constant being 0.1 eV/Å² stiffer or softer, and a permittivity is given as over a value where a direction that carries a dipole is too flat to resolve. The permittivity between two fields is the change in electric displacement over the change in field, each applied to the relaxed cell. An axis's soft mode is the lowest transverse vibration that gives at least a tenth of the ions' permittivity along it, or else the one that gives most. Where several give about a tenth, a slight change in the forces can change which that is. Even with no strain, a film's plane can split equal vibrations, and so their share. A negative frequency is an imaginary one. A polar distortion is one that allows a polarisation which the ions on their ideal sites wouldn't, and may be only a dopant's off-centring. Shifts are from the nearest ideal sites, less the anions' mean shift. Their polarisation has no part from the electrons, and includes that of the atoms that move around a dopant or vacancy, which isn't ferroelectricity. Space groups hold within 0.012 Å, and coordinations are Hoppe's effective ones. A cell's framework is the bonds of the cations on Mg's sites, up to 1.3 times each one's mean length. The cell counts as its phase while it keeps most of the ideal framework's bonds, gains few others, and keeps roughly its shape, so it may be tilted, distorted, or rebuilt around a dopant.", "known_errors": ["Against measurements, where the first method is judged by marks that were set beforehand. In these checks alone, a cell with any polar distortion counts as having a 1/ε of 0, since none of the measured crystals is ferroelectric.", "1/ε of rock-salt oxides at room temperature, in r²SCAN+rVV10, PBEsol and the LDA: 4 values are off by a mean 20%, 32% and 29%, or with signs −18%, −32% and −27% (mark 20%). That passes.", "1/ε between undoped oxides or their axes, in r²SCAN+rVV10, PBEsol and the LDA: 20 changes are off by 23%, 24% and 26% of their mean size (mark 50%); the sign is right in 20, 20 and 20 of 20 (mark 80%). That passes. Scored again afterwards, with each polar cell's own permittivity: 20 changes are off by 24%, 26% and 26% of their mean size; the sign is right in 20, 19 and 20 of 20.", "1/ε with doping or alloying, in rutile, perovskites and MgO, where Al in rutile has only a sign, in r²SCAN+rVV10, PBEsol and the LDA: 7 changes are off by 132%, 122% and 136% of their mean size (mark 50%); the sign is right in 8, 5 and 7 of 10 (mark 80%). That misses. Scored again afterwards, with each polar cell's own permittivity: 7 changes are off by 62%, 72% and 63% of their mean size; the sign is right in 8, 6 and 7 of 10.", "Anatase's soft mode under strain, with no measurement on strained rutile, in r²SCAN+rVV10, PBEsol and the LDA: 3 changes are off by 113%, 121% and 62% of their mean size (mark 50%); the sign is right in 3, 3 and 3 of 3 (mark 100%). That misses.", "The permittivity in a field has no check against measurements for such oxides.", "Undoped oxides' soft modes at room temperature, in r²SCAN+rVV10, PBEsol and the LDA: 11 values are off by a mean 17%, 27% and 15%, or with signs −14%, −27% and −9% (mark 15%). That misses.", "Lattice constants from rutile to RuO₂, IrO₂ and SnO₂, in r²SCAN+rVV10, PBEsol and the LDA: 6 changes are off by 10%, 17% and 16% of their mean size (mark 20%); the sign is right in 6, 6 and 6 of 6 (mark 100%). That passes.", "Undoped oxides' lattice constants at room temperature, in r²SCAN+rVV10, PBEsol and the LDA: 12 values are off by a mean 0.2%, 0.3% and 1.2%, or with signs −0.2%, −0.3% and −1.2% (mark 0.5%). That passes.", "Undoped oxides' optical permittivity, which for the first method is PBEsol's on its structure, in r²SCAN+rVV10, PBEsol and the LDA: 7 values are off by a mean 15%, 16% and 15%, or with signs 15%, 16% and 15% (mark 10%). That misses.", "Undoped oxides' gaps, mostly optical ones, in HSE06, the dielectric-dependent hybrid, r²SCAN+rVV10, PBEsol and the LDA: 18 values are off by a mean 8%, 6%, 29%, 42% and 40%, or with signs −2.6%, 3.0%, −29%, −42% and −40% (mark 10%); 11 changes are off by 38%, 20%, 38%, 48% and 43% of their mean size (mark 50%); the sign is right in 10, 11, 10, 9 and 10 of 11 (mark 80%). That passes.", "Measured films of about Mg₁₃Be₃O₁₆ have a permittivity of 18 (Lee and others), nearly twice MgO's, which this method misses: r²SCAN+rVV10 gives about 9.6, against MgO's 9.5.", "A finer k-mesh moved a soft mode's force constant by up to 0.1 eV/Å² in rutile, anatase and SrTiO₃, which is about 3% of a permittivity of 100, and 30% of one of 1,000. Equivalent axes can differ by as much. Four cases were repeated whole on finer meshes, which moved their gaps by under 1%.", "In the first 63 repeats in Quantum ESPRESSO, with other potentials, PBEsol's 1/ε differed by a median 3%. Soft crystals differed more: KTaO₃'s permittivity was about 330 here and 2,500 there, and BaO's 109 and 75.", "A doped cell is one arrangement, and not an average over them. So the arrangement, and the cell's shape, can decide the sign of a change, and of a trend with the share.", "The learned potential slightly favours polar forms. Of the first 135 cells that were searched again from another seed, two ended lower, by 1 and 4 meV per formula unit. "], "static_permittivity_normal_to_the_film": {"r²SCAN+rVV10": 8.89, "PBEsol": 9.42, "LDA": 9.05}, "static_permittivity_along_a_b_c": {"r²SCAN+rVV10": [9.5, 9.04, 9.83], "PBEsol": [10.2, 9.62, 10.5], "LDA": [9.98, 9.32, 9.97]}, "mean_static_permittivity": {"r²SCAN+rVV10": 9.45, "PBEsol": 10.1, "LDA": 9.76}, "principal_static_permittivities": {"r²SCAN+rVV10": [8.46, 8.87, 11.0], "PBEsol": [8.93, 9.36, 12.0], "LDA": [8.56, 8.9, 11.8]}, "optical_permittivity_along_a_b_c": {"PBEsol on the r²SCAN+rVV10 structure": [3.17, 3.16, 3.17], "PBEsol": [3.19, 3.19, 3.18], "LDA": [3.15, 3.14, 3.14]}, "normal to the film": {"static_permittivity's_numerical_range": {"r²SCAN+rVV10": [8.84, 8.94], "PBEsol": [9.36, 9.48], "LDA": [9.0, 9.11]}, "permittivity_between_fields_of_±1_MV_per_cm": {"r²SCAN+rVV10": 8.89, "PBEsol": 9.42, "LDA": 9.05}, "polarisation_gained_in_each_field_uC_per_cm2": {"r²SCAN+rVV10": [0.7, 0.7], "PBEsol": [0.75, 0.75], "LDA": [0.71, 0.71]}, "energy_stored_in_each_field_J_per_cm3": {"r²SCAN+rVV10": [0.35, 0.35], "PBEsol": [0.37, 0.37], "LDA": [0.36, 0.36]}}, "soft_mode_along_a_b_c_per_cm": {"r²SCAN+rVV10": [377, 400, 409], "PBEsol": [465, 380, 434], "LDA": [394, 394, 402]}, "its_share_of_the_ions'_permittivity": {"r²SCAN+rVV10": [0.08, 0.11, 0.07], "PBEsol": [0.08, 0.13, 0.1], "LDA": [0.07, 0.15, 0.13]}, "the_cell's_lowest_and_highest_optical_vibration_per_cm": {"PBEsol": [168, 947]}, "gap_eV": {"r²SCAN+rVV10": 5.61, "PBEsol": 4.59, "LDA": 4.94, "HSE06": 6.58, "dielectric-dependent hybrid": 8.01}, "dielectric-dependent_hybrid's_share_of_exact_exchange": 0.316, "space_group": {"r²SCAN+rVV10": "P1, whose arrangement is itself polar", "PBEsol": "P1, whose arrangement is itself polar", "LDA": "P1, whose arrangement is itself polar"}, "a_b_c_A": {"r²SCAN+rVV10": [4.125, 4.119, 4.156], "PBEsol": [4.142, 4.139, 4.175], "LDA": [4.089, 4.09, 4.122]}, "angles_deg": {"r²SCAN+rVV10": [91.0, 90.9, 88.1], "PBEsol": [90.9, 90.8, 88.1], "LDA": [90.8, 90.7, 88.2]}, "volume_per_formula_unit_A3": {"r²SCAN+rVV10": 17.64, "PBEsol": 17.88, "LDA": 17.22}, "mean_polar_shift_of_Mg_along_a_b_c_A": {"r²SCAN+rVV10": [-0.047, -0.043, 0.071], "PBEsol": [-0.047, -0.043, 0.071], "LDA": [-0.043, -0.04, 0.066]}, "polarisation_of_the_ions'_shifts_by_formal_charges_uC_per_cm2": {"r²SCAN+rVV10": 50.4, "PBEsol": 48.9, "LDA": 47.8}, "as_a_film": {"normal_along_a_b_c": [0.57, 0.57, 0.58], "mean_stress_in_the_plane_GPa": {"r²SCAN+rVV10": -3.6, "PBEsol": -3.2, "LDA": -3.4}, "energy_over_the_stress-free_cell_meV_per_formula_unit": {"r²SCAN+rVV10": 4.0, "PBEsol": 3.6, "LDA": 3.7}}, "what_explains_them_in_r²SCAN+rVV10": {"by_element": {"Be": {"mean_bond_A": 1.594, "shortest_bond_A": 1.547, "coordination": 2.9, "largest_shift_A": 0.91, "mean_PBEsol_born_charge_along_a_b_c_e": [1.89, 1.87, 1.85]}, "Mg": {"mean_bond_A": 2.068, "shortest_bond_A": 1.961, "coordination": 5.8, "largest_shift_A": 0.23, "mean_PBEsol_born_charge_along_a_b_c_e": [1.97, 1.97, 1.98]}, "O": {"largest_shift_A": 0.3, "mean_PBEsol_born_charge_along_a_b_c_e": [-1.95, -1.94, -1.94]}}, "framework's_bonds": {"ideal": 96, "lost": 12, "new": 0}, "valence_edge": {"over_the_mean_potential_at_the_oxygen_cores_eV": 121.56, "elements'_shares": {"O": 0.97}}, "conduction_edge": {"over_the_mean_potential_at_the_oxygen_cores_eV": 127.17, "elements'_shares": {"O": 0.5, "Mg": 0.32, "Be": 0.18}}}, "changes": {"from": "rock-salt MgO with 4 Be for Mg in 16 formula units, with its cations in a quasi-random order, as a (111) film at 0% biaxial strain", "1000 over the static permittivity normal to the film": {"r²SCAN+rVV10": 2.1, "PBEsol": 1.8, "LDA": 0.9, "methods_agree_on_the_sign": "yes"}, "1000 over the mean static permittivity": {"r²SCAN+rVV10": 1.7, "PBEsol": 1.2, "LDA": 0.5, "methods_agree_on_the_sign": "too close to tell"}, "the permittivity between fields of ±1 MV/cm normal to the film": {"r²SCAN+rVV10": -0.17, "PBEsol": -0.16, "LDA": -0.09, "methods_agree_on_the_sign": "too close to tell"}, "the gap, in eV": {"r²SCAN+rVV10": 0.1, "PBEsol": 0.09, "LDA": 0.09, "HSE06": 0.09, "dielectric-dependent hybrid": 0.11, "methods_agree_on_the_sign": "yes"}}, "r²SCAN+rVV10_structure": {"cell_A": [[4.159, 4.154, 4.094], [4.225, 4.224, -4.218], [-4.023, 4.083, -4.161]], "fractional_positions": {"Be": "0.2257 0.9244 0.7452; 0.9969 0.9187 0.9788; 0.9861 0.6502 0.7493; 0.7599 0.3920 0.7656", "Mg": "0.0093 0.2610 0.2430; 0.2514 0.2353 0.0045; 0.0002 0.4948 0.4978; 0.4904 0.2504 0.7556; 0.2590 0.5047 0.2469; 0.2533 0.7645 0.4918; 0.5072 0.0057 0.5125; 0.7639 0.0115 0.2531; 0.7643 0.2449 0.5056; 0.5061 0.7666 0.2566; 0.4980 0.5094 0.9989; 0.7341 0.7619 0.9920", "O": "0.0130 0.0170 0.5016; 0.9752 0.2755 0.7495; 0.0022 0.5209 0.9867; 0.5161 0.0086 0.0178; 0.2694 0.0057 0.2672; 0.5191 0.5025 0.5224; 0.0092 0.7746 0.2237; 0.2254 0.5186 0.7474; 0.2498 0.2775 0.4874; 0.5083 0.2624 0.2527; 0.7564 0.0100 0.7640; 0.4581 0.7883 0.7544; 0.2345 0.7850 0.9876; 0.7479 0.5126 0.2475; 0.7386 0.2828 0.9842; 0.7709 0.7623 0.5086"}}, "notes_on_the_results": {"doubts": ["The dopants have one of several orientations to the film, the same at every strain. In the stress-free cell, PBEsol's permittivity is 9.59 normal to this plane, and 9.59 to 11.9 over the planes that are equivalent without dopants or distortions."]}, "run_times": ["a search with the learned potential PET-MAD, 11 runs (32 atoms): 123 to 276 s each on 16 vCPUs (AMD EPYC, Intel Xeon).", "a search with the learned potential PET-MAD, 9 runs (32 atoms): 151 to 281 s each on 32 vCPUs (AMD EPYC, Intel Xeon).", "PBEsol relaxation in VASP, 17 runs (32 atoms): 65 to 136 s each on 32 vCPUs (AMD EPYC, Intel Xeon).", "PBEsol forces on displaced atoms in VASP, 28 runs (32 atoms): 299 to 779 s each on 32 vCPUs (AMD EPYC, Intel Xeon).", "r²SCAN+rVV10 relaxation in VASP, 2 runs (32 atoms): 549 to 739 s each on 32 vCPUs (AMD EPYC).", "PBEsol permittivity and Born charges by perturbation theory in VASP, 4 runs (32 atoms): 251 to 342 s each on 32 vCPUs (AMD EPYC, Intel Xeon).", "r²SCAN+rVV10 forces on displaced atoms in VASP, 14 runs (32 atoms): 224 to 558 s each on 32 vCPUs (AMD EPYC, Intel Xeon).", "r²SCAN+rVV10 relaxation under constant forces in VASP, 4 runs (32 atoms): 285 to 673 s each on 32 vCPUs (AMD EPYC).", "PBEsol relaxation under constant forces in VASP, 4 runs (32 atoms): 74 to 648 s each on 32 vCPUs (AMD EPYC).", "LDA relaxation in VASP, 2 runs (32 atoms): 100 to 110 s each on 32 vCPUs (AMD EPYC).", "LDA forces on displaced atoms in VASP, 7 runs (32 atoms): 83 to 480 s each on 32 vCPUs (AMD EPYC).", "LDA permittivity and Born charges by perturbation theory in VASP, 2 runs (32 atoms): 182 to 254 s each on 32 vCPUs (AMD EPYC, Intel Xeon).", "LDA relaxation under constant forces in VASP, 4 runs (32 atoms): 58 to 124 s each on 32 vCPUs (AMD EPYC, Intel Xeon).", "r²SCAN+rVV10 levels on a fine mesh in VASP (32 atoms): 147 s on 32 vCPUs (AMD EPYC).", "PBEsol levels on a fine mesh in VASP, 3 runs (32 atoms): 73 to 128 s each on 32 vCPUs (AMD EPYC, Intel Xeon).", "LDA levels on a fine mesh in VASP (32 atoms): 68 s on 32 vCPUs (Intel Xeon).", "HSE06 single point in VASP, 2 runs (32 atoms): 441 to 606 s each on 32 vCPUs (AMD EPYC).", "dielectric-dependent hybrid single point in VASP (32 atoms): 599 s on 32 vCPUs (AMD EPYC)."]}